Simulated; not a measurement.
{"formula": "Cu2CdGeSe4", "space_group": "Pmn2_1", "property": "point defect", "of": {"defect": "Al on Ge's site"}, "method": {"name": "r²SCAN supercell at one k-point, searched from several starting structures in PBEsol, corrected for its size, and set against HSE06's band edges", "program": "VASP 6.6.1, with our DFT code for the band edges and the permittivity, and pydefect 0.10.1 for the correction", "known_error": "Twenty-four acceptors' levels were 0.26 eV from measured ones on average, and mostly too deep; formation energies were 0.5 eV off for Schottky and Frenkel pairs, nearly all in halides, and a like calculation of neutral oxygen vacancies was 0.8 eV off."}, "notes": ["Charges from +1 to −1 were calculated, in a supercell of 48 atoms whose images lie 9.6 Å apart. There, at one mean-value k-point, away from Γ, VASP relaxed eight defect structures with PBEsol, and then, with r²SCAN, the best at each charge that the defect held. A relaxation stops, often at its first step in the second functional, once it is predicted to gain under 4 meV more in the first or 8 meV in the second, and that gain is counted. One that runs out of steps may have up to 50 meV left. The size correction (after Kumagai and Oba) uses a static permittivity of 12.0 to 12.6 by axis, from our DFT code's perturbation theory with r²SCAN. That functional gives this crystal a direct gap of only 0.21 eV, so the permittivity is a rough one, from a coarse k-mesh that avoids the points of high symmetry.", "Only the nearest neighbours are listed, so longer bonds may be left out.", "The remaining notes are on the crystal's structure and ground state.", "r²SCAN puts Cu's and Ag's filled d levels too high, so such a compound's gap is typically 0.6 to 1.1 eV too narrow, and can close."], "caution": "Some of these results are doubtful; see the notes after them.", "values": {"host_band_gap_eV": 0.94, "stable_charges": [0, -1], "transition_levels": [{"charges": "0/-1", "above_valence_band_eV": 0.05, "below_conduction_band_eV": 0.89, "kind": "shallow acceptor"}], "formation_energy_with_fermi_level_at_valence_band_top_eV": {"0": 0.85, "-1": 0.9}, "formation_energy_with_fermi_level_in_mid_gap_eV": 0.43, "growth_for_these_energies": {"favours_the_defect": "most", "chemical_potentials_from_elements_at_0_K_eV": {"Al": -1.94, "Ge": 0.0}, "in_equilibrium_with": ["the phases into which the crystal would decompose, in its place", "elemental Ge", "solid CdSe from the Materials Project", "solid GeSe₂ from the Materials Project", "solid CdAl₂Se₄ from the Materials Project"]}}, "structure": {"cell": {"a": 8.102, "b": 6.891, "c": 6.62}, "sites": [["Cu", "4b", 0.2486, 0.1723, 0], ["Cd", "2a", 0, 0.3446, 0.4961], ["Ge", "2a", 0, 0.6745, 0.995], ["Se", "2a", 0, 0.3389, 0.8984], ["Se", "2a", 0, 0.7048, 0.3575], ["Se", "4b", 0.2336, 0.8463, 0.8627]], "relaxed_in": "r²SCAN", "starting_structure": "a calculated one from the Open Quantum Materials Database"}, "ground_state": {"method": "r²SCAN", "program": "our DFT code", "energy_above_hull_meV_per_atom": 6, "magnetic_order": "none"}, "notes_on_the_results": {"notes": ["Aligned by the mean electrostatic potential, HSE06's valence-band top lies 0.55 eV below r²SCAN's, and its conduction-band bottom 0.17 eV above r²SCAN's, whose gap is 0.21 eV with the supercell's settings. Unless it is said below, a deep level stays put while those edges move, so its depth changes by that edge's shift.", "The level (0/−1) is shallow: no deeper state of its hole was found by a search that began in PBEsol, and a hydrogen-like model with a calculated band mass of 0.56 free-electron masses binds it by roughly 0.05 eV.", "At a charge of −1, it has 4 Se at 2.38 Å, where Ge had 4 Se at 2.40 Å.", "These energies put the crystal 6 meV per atom above its competing phases of other formulas, which is within the functional's error, so it is taken as level with them, which narrows the chemical potentials' range or fixes them.", "With the Fermi level less than 0.04 eV below the conduction-band bottom its energy is below zero, so it would form until it had pushed the Fermi level back.", "Another form of this crystal is 3 meV per atom lower, so this one may be unstable to a distortion that this supercell can't hold."]}, "run_times": {"this_property": ["Our DFT code, r²SCAN single point (16 atoms, 36 k-points): 26 s on 4 vCPUs (AMD EPYC).", "Our DFT code, HSE06 single point, 2 runs (16 atoms, 54 k-points): 4.3 to 4.7 min each on 16 vCPUs (AMD EPYC).", "Our DFT code, HSE06 single point with band energies (16 atoms, 54 k-points, bands at 4 k-points): 7.3 min on 16 vCPUs (AMD EPYC).", "Our DFT code, r²SCAN single point with band energies (16 atoms, 54 k-points, bands at 4 k-points): 33 s on 4 vCPUs (AMD EPYC).", "Our DFT code, r²SCAN DFPT permittivity and Born charges with their ground state (16 atoms, 36 k-points): 11 min on 16 vCPUs (AMD EPYC).", "Our DFT code, r²SCAN DFPT Γ-point phonons with their ground state (16 atoms, 36 k-points): 98 min on 16 vCPUs (AMD EPYC).", "pydefect, finite-size charge corrections, 7 runs: 2 s each on 4 vCPUs (AMD EPYC), summing to 14 s.", "Its runs, timed or not, include those on the perfect crystal, and any on an element, but not those behind its hull of competing phases."]}}